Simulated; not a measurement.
{"formula": "SrCu(TeO3)2", "space_group": "C2/c", "property": "Bader charges", "method": {"name": "r²SCAN+U (U = 3 eV on Cu), with Bader's analysis of the density", "program": "our DFT code", "known_error": "In our tests on over 100 crystals, our DFT code's and VASP's mean charges of an element differed by 0.01 e in the median, and by about 0.3 e at most, in perchlorates, where our DFT code's match a calculation with all the electrons."}, "notes": ["A Bader charge is not an oxidation state: in a salt it's usually smaller, and in an alloy it also counts how the atoms share the space.", "Our own script averages the atoms' charges, and gives any maximum of the density on a bond between two like atoms of a non-metal or metalloid to those atoms.", "The values leave out spin–orbit coupling.", "The remaining notes are on the crystal's structure and ground state.", "In our tests on ten oxides and oxychlorides of divalent Cu, the gap in r²SCAN with a U missed measured ones by 0.4 eV on average, and was from 1.0 too narrow to 0.4 too wide.", "r²SCAN+U can choose the wrong magnetic order, or give one to a crystal that really has none."], "caution": "The crystal's structure or ground state is in some doubt; see the notes after the results.", "values": {"mean_charges_e": {"Sr": 1.7, "Cu": 1.14, "Te": 2.27, "O": -1.23}, "mean_basin_volumes_Å3": {"Sr": 17.8, "Cu": 10.7, "Te": 18.9, "O": 16.6}}, "structure": {"cell": {"a": 8.222, "b": 5.342, "c": 15.091, "beta": 89.93}, "sites": [["Sr", "4e", 0, 0.0616, 0.25], ["Cu", "4a", 0, 0, 0], ["Te", "8f", 0.1545, 0.5027, 0.0895], ["O", "8f", 0.0465, 0.1899, 0.6061], ["O", "8f", 0.0314, 0.2924, 0.4228], ["O", "8f", 0.1992, 0.4287, 0.2056]], "relaxed_in": "r²SCAN+U (U = 3 eV on Cu)", "starting_structure": "a calculated one from the Open Quantum Materials Database"}, "ground_state": {"method": "r²SCAN+U", "program": "our DFT code", "energy_above_hull_meV_per_atom": 50, "magnetic_order": "antiferromagnetic"}, "notes_on_the_results": {"notes": ["The remaining notes are on the crystal's structure and ground state.", "The crystal lies 50 meV per atom above another structure of this formula, in space group P4_132."]}, "run_times": {"this_property": ["Our DFT code, r²SCAN+U single point with Bader charges (40 atoms, 64 k-points, spin-polarised): 2.9 min on 16 vCPUs (Intel Xeon)."]}}